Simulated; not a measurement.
{"formula": "Tl3VO4", "space_group": "Imm2", "property": "Seebeck coefficient against doping and temperature", "of": {"carriers": "holes"}, "method": {"name": "Boltzmann equation at a constant relaxation time, on HSE06's bands with spin–orbit coupling, as our own script fitted them to its levels and r²SCAN's", "program": "The DFT code and BoltzTraP2 26.3.1", "known_error": "In our only tests with gaps over 1 eV in r²SCAN, on three oxides and TiCoSb, whose gaps reach 2.2 eV, it fell short of all 14 measured coefficients, typically by a third."}, "notes": ["BoltzTraP2 interpolated the bands from 374 k-points that symmetry leaves distinct, and misses further points near the edges by about 1 meV.", "Each mass is that of one parabolic band with as many holes and the same conductivity or Seebeck coefficient.", "The values without an axis are for grains of all orientations side by side.", "While one sign of carrier conducts, the coefficient depends on how the relaxation time changes with energy, and not on its length. The second set of values has scattering in proportion to the density of states, which in doped crystals missed measurements by more, nearly always falling short, and sometimes had the wrong sign.", "Doping only moves the Fermi level in the static crystal's bands, which is crude at 10²¹ per cm³. Phonon drag and polarons are left out, and whether the crystal can be so doped or so heated isn't calculated.", "The remaining notes are on the crystal's structure and ground state.", "A real form can lie above another if it is made at high pressure or temperature. DFT can also misrank two forms, as r²SCAN puts rutile above anatase, and hcp Co above bcc.", "In our tests on thirteen oxides of pentavalent V, the gap in r²SCAN was from 13% narrower than the measured one to 30% wider, and more often wider.", "With spin–orbit coupling a gap in r²SCAN is usually too narrow, so it needn't be nearer the real one than the gap without."], "values": {"net_doping_per_cm3": [1e+18, 1e+19, 1e+20, 1e+21], "seebeck_coefficient_microvolt_per_K": {"300 K": [549, 352, 172, 68], "600 K": [663, 465, 274, 119], "900 K": [725, 527, 331, 153]}, "seebeck_coefficient_with_scattering_by_density_of_states_microvolt_per_K": {"300 K": [489, 293, 114, 18], "600 K": [581, 383, 192, 49], "900 K": [642, 444, 250, 85]}, "seebeck_coefficient_by_axis_microvolt_per_K": {"a": {"300 K": [545, 348, 168, 68], "600 K": [658, 461, 270, 112], "900 K": [718, 519, 324, 144]}, "b": {"300 K": [549, 352, 172, 71], "600 K": [666, 468, 278, 128], "900 K": [733, 535, 340, 163]}, "c": {"300 K": [552, 355, 174, 63], "600 K": [659, 462, 270, 106], "900 K": [713, 515, 319, 136]}}, "conductivity_over_relaxation_time_1e18_per_ohm_m_s": {"300 K": [0.032, 0.31, 3.0, 26], "600 K": [0.028, 0.28, 2.7, 23], "900 K": [0.024, 0.24, 2.4, 21]}, "conductivity_over_relaxation_time_by_axis_1e18_per_ohm_m_s": {"a": {"300 K": [0.019, 0.19, 1.8, 15], "600 K": [0.016, 0.16, 1.6, 13], "900 K": [0.014, 0.14, 1.3, 11]}, "b": {"300 K": [0.049, 0.49, 4.8, 40], "600 K": [0.044, 0.44, 4.3, 38], "900 K": [0.039, 0.39, 3.8, 35]}, "c": {"300 K": [0.026, 0.26, 2.6, 22], "600 K": [0.023, 0.23, 2.3, 19], "900 K": [0.019, 0.19, 1.9, 16]}}, "fermi_level_below_the_valence_band_top_eV": {"300 K": [-0.1, -0.04, 0.04, 0.18], "600 K": [-0.26, -0.14, -0.02, 0.16], "900 K": [-0.46, -0.28, -0.09, 0.13]}, "conductivity_mass_in_electron_masses": {"300 K": [0.89, 0.9, 0.92, 1.1], "600 K": [1.0, 1.0, 1.0, 1.2], "900 K": [1.2, 1.2, 1.2, 1.4]}, "seebeck_mass_in_electron_masses": {"300 K": [1.5, 1.5, 1.6, 2.3], "600 K": [1.9, 1.9, 1.9, 2.2], "900 K": [2.0, 2.0, 2.0, 2.1]}, "highest_power_factor_over_relaxation_time_1e10_W_per_m_K2_s": {"300 K": 12, "600 K": 34, "900 K": 48}, "doping_at_that_power_factor_per_cm3": {"300 K": 8e+20, "600 K": 8e+20, "900 K": 9e+20}, "seebeck_coefficient_at_that_power_factor_microvolt_per_K": {"300 K": 76, "600 K": 132, "900 K": 164}, "with_a_coefficient_of_at_least_100_microvolt_per_K": {"highest_power_factor_over_relaxation_time_1e10_W_per_m_K2_s": {"300 K": 11}, "doping_at_that_power_factor_per_cm3": {"300 K": 4e+20}, "seebeck_coefficient_at_that_power_factor_microvolt_per_K": {"300 K": 101}}, "gap_of_these_bands_eV": 3.21}, "structure": {"cell": {"a": 5.881, "b": 8.235, "c": 6.497}, "sites": [["Tl", "2a", 0, 0, 0], ["Tl", "4d", 0, 0.2351, 0.4724], ["V", "2b", 0, 0.5, 0.9577], ["O", "4c", 0.2545, 0, 0.311], ["O", "4d", 0, 0.3289, 0.1058]], "relaxed_in": "r²SCAN", "starting_structure": "a calculated one from the Materials Project"}, "ground_state": {"method": "r²SCAN", "program": "dft", "energy_above_hull_meV_per_atom": 7, "magnetic_order": "none"}, "notes_on_the_results": {"notes": ["The bands are r²SCAN's, corrected by a fit to HSE06's own levels at 56 k-points. Near the edges the fit misses a point that is left out of it by about 3 meV, on average.", "The bands have a gap of 3.21 eV, against a gap of 2.67 eV in r²SCAN with spin–orbit coupling.", "Within 0.3 eV of their top, the valence bands have maxima at the zone-boundary point k = (0.5, 0.5, 0) (2 valleys) and at the zone-boundary point k = (0, 0.5, 0.5) (2 valleys, 0.12 eV lower). Here k is in the reciprocal axes of the conventional cell. Valleys with a barrier of under 15 meV between them count as one.", "The highest power factor is sought among the dopings of 10¹⁷ to 10²¹ per cm³ that give the coefficient the carriers' own sign, and leave the Fermi level within 0.5 eV of the gap. At 300 K its coefficient is under 100 μV/K in size, so the carriers' own conduction of heat would leave a poor thermoelectric.", "The remaining notes are on the crystal's structure and ground state.", "The crystal lies 7 meV per atom above another structure of this formula, one from our own calculations in space group P6_3."]}, "run_times": {"this_property": ["r²SCAN+SOC single point with band energies, 6 runs (8 atoms, 4×4×4 k-mesh): from 11 s (bands at 35 k-points) to 24 s (bands at 114 k-points) on 16 vCPUs (AMD EPYC), summing to 1.8 min.", "r²SCAN+SOC single point with band energies (8 atoms, 4×4×4 k-mesh, bands at 8 k-points): 16 s on 4 vCPUs (AMD EPYC).", "Gaussian-process model of a hybrid's correction to the bands, 3 runs: 2 s each on 4 vCPUs (AMD EPYC), summing to 6 s.", "HSE06+SOC single point with band energies, 2 runs (8 atoms, 3×3×3 k-mesh, light settings): 84 s (bands at 20 k-points) and 1.9 min (bands at 28 k-points) on 16 vCPUs (AMD EPYC).", "BoltzTraP2, band interpolation and Boltzmann transport (8 atoms, 12 bands, 374 irreducible k-points): 7 s on 4 vCPUs (AMD EPYC).", "BoltzTraP2, band interpolation and search for valleys (8 atoms, 12 bands, 374 irreducible k-points): 3 s on 4 vCPUs (AMD EPYC).", "Together these used 83 vCPU-minutes."]}}